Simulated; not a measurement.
{"formula": "CuSc5Se8", "space_group": "F-43m", "property": "relaxed structure and formation energy", "method": {"name": "r²SCAN", "program": "dft", "known_error": "On compounds other than oxides and halides in our tests, it missed measured formation enthalpies by 0.06 eV per atom and volumes by 1.6% on average. Its competing phases and elements may have used any of our builds. Put on one zero, their energies agreed within 0.13 meV per atom in nine of ten, but about one magnetic run in fifty ended in another state."}, "notes": ["A learned potential took the relaxation's first steps, and DFT finished it. No distortion of lower symmetry was looked for, except any that an order of spins or orbitals brings, so the crystal may be unstable against one.", "The hull is built from a list of measured and predicted phases of these elements, in the same method. Most of those were relaxed by a learned potential and then loosely by DFT, which in a few left the potential's cell as it was.", "In our tests the cohesive energies of 22 transition metals missed by 0.4 eV per atom on average, and a compound carries its elements' errors in proportion.", "A label such as Sc1 counts that element's sites, in the structure's order.", "The formation energy is relative to fcc Cu, hcp Sc (ferromagnetic in r²SCAN, unlike the real metal; the moments lower that metal by about 40 meV per Sc atom) and trigonal Se.", "Our list of phases has no other structure of this formula, so none was compared.", "r²SCAN puts Cu's and Ag's filled d levels too high, so such a compound's gap is typically 0.6 to 1.1 eV too narrow, and can close."], "structure": {"cell": {"a": 11.087}, "sites": [["Cu", "4a", 0, 0, 0], ["Sc", "4c", 0.25, 0.25, 0.25], ["Sc", "16e", 0.6307, 0.6307, 0.6307], ["Se", "16e", 0.3832, 0.3832, 0.3832], ["Se", "16e", 0.8719, 0.8719, 0.8719]], "relaxed_in": "r²SCAN", "before_relaxation": {"source": "a calculated one from the Alexandria database", "space_group": "F-43m", "cell": {"a": 11.144}, "sites": [["Cu", "4a", 0, 0, 0], ["Sc", "4c", 0.25, 0.25, 0.25], ["Sc", "16e", 0.6309, 0.6309, 0.6309], ["Se", "16e", 0.3833, 0.3833, 0.3833], ["Se", "16e", 0.8719, 0.8719, 0.8719]]}}, "values": {"formation_energy_eV_per_atom": -1.728, "energy_above_hull_meV_per_atom": 49, "cohesive_energy_eV_per_atom": 4.89, "band_gap_eV": 1.12, "gap_is_direct": true, "least_direct_gap_eV": 1.12, "density_g_per_cm3": 4.48, "volume_Å3_per_atom": 24.34, "magnetic_order": "none", "dimensions_of_bonding": 3, "is_polar": false, "nearest_neighbours_Å": {"Cu–Se": 2.46, "Sc–Se": 2.56}, "neighbours": {"Cu": "4 Se at 2.46 Å [CuSe₄ tetrahedron]", "Sc1": "4 Se at 2.56 Å [ScSe₄ tetrahedron]", "Sc2": "6 Se (3 at 2.67 and 3 at 2.75 Å) [ScSe₆ octahedron, angles 83 to 93°]", "Se1": "4 Sc (1 at 2.56 and 3 at 2.75 Å)", "Se2": "1 Cu at 2.46 Å and 3 Sc at 2.67 Å"}, "shortest_distances_of_other_pairs_Å": {"Sc–Sc": 3.74}, "lowest_mixture_of_other_formulas": [{"formula": "Sc2Se3", "space_group": "Fddd", "share_of_atoms": 0.714, "formation_energy_eV_per_atom": -1.97, "structure_is_from": "the Materials Project"}, {"formula": "CuScSe2", "space_group": "C2/m", "share_of_atoms": 0.286, "formation_energy_eV_per_atom": -1.293, "structure_is_from": "the Materials Project"}], "energy_above_that_mixture_meV_per_atom": 49}, "notes_on_the_results": {"notes": ["Through its 4 Se, Cu shares corners with 12 Sc. Through its 4 Se, Sc1 shares corners with 12 Sc (Sc–Se–Sc 121°). Through its 6 Se, Sc2 shares edges with 6 Sc, and corners with 3 Cu and 3 Sc (Sc–Se–Sc 121°).", "No moments survive from a start with parallel spins.", "The band gap is direct, at Γ."]}, "run_times": {"relaxation_and_ground_state": ["The learned potential PET-MAD, first guess at the structure, which DFT may not use (14 atoms): 15 s on 4 vCPUs (AMD EPYC).", "r²SCAN single point, 2 runs (14 atoms): 16 s (5×5×5 k-mesh) and 23 s (3×3×3 k-mesh, spin-polarised) on 4 vCPUs (AMD EPYC).", "r²SCAN relaxation (14 atoms, 3×3×3 k-mesh, 5 steps): 16 s on 4 vCPUs (AMD EPYC).", "r²SCAN single point with band energies, 2 runs (14 atoms, 3×3×3 k-mesh): 12 s (bands at 2 k-points) and 20 s (bands at 20 k-points) on 4 vCPUs (AMD EPYC).", "Together these used 6.8 vCPU-minutes."]}}